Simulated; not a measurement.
{"formula": "NpOsPN", "space_group": "P4/nmm", "property": "Bader charges", "method": {"name": "r²SCAN, with Bader's analysis of the density", "program": "our DFT code", "known_error": "In our tests on over 100 crystals, our DFT code's and VASP's mean charges of an element differed by 0.01 e in the median, and by about 0.3 e at most, in perchlorates, where our DFT code's match a calculation with all the electrons."}, "notes": ["A Bader charge is not an oxidation state: in a salt it's usually smaller, and in an alloy it also counts how the atoms share the space.", "Our own script averages the atoms' charges, and gives any maximum of the density on a bond between two like atoms of a non-metal or metalloid to those atoms.", "Electrons between the atoms, as in an electride, count as an atom's unless the density has a maximum there.", "The values leave out spin–orbit coupling.", "The remaining notes are on the crystal's structure and ground state.", "A partly filled 5f shell has several states in r²SCAN, and a calculation can end in one that is up to 0.1 eV per atom above the lowest, with another gap and another ranking of the magnetic orders. In our tests, r²SCAN's volumes for metals with moments on uranium, plutonium or americium ran from 6% too small to 15% too large.", "The ground state's moments on neptunium are the spins alone, without the orbital moments that spin–orbit coupling brings. The real moments on neptunium, and their order, may be quite different, and in many such metals they vanish.", "DFT can miss strong correlation in the 5f bands of neptunium, so the real states at the Fermi level may be quite different.", "r²SCAN can give a metal moments that are too large, or that the real one lacks, and can choose the wrong order."], "values": {"mean_charges_e": {"Np": 2.06, "Os": -0.24, "P": -0.35, "N": -1.46}, "mean_basin_volumes_Å3": {"Np": 17.7, "Os": 17.5, "P": 16.3, "N": 11.9}}, "structure": {"origin_choice": 2, "cell": {"a": 3.991, "c": 7.949}, "sites": [["Np", "2c", 0.25, 0.25, 0.365], ["Os", "2a", 0.75, 0.25, 0], ["P", "2c", 0.25, 0.25, 0.8509], ["N", "2b", 0.75, 0.25, 0.5]], "relaxed_in": "r²SCAN", "starting_structure": "a calculated one from the Alexandria database"}, "ground_state": {"method": "r²SCAN", "program": "our DFT code", "energy_above_hull_meV_per_atom": 0, "magnetic_order": "ferromagnetic"}, "run_times": {"this_property": ["Our DFT code, r²SCAN single point with Bader charges (8 atoms, 1,024 k-points, spin-polarised): 39 s on 16 vCPUs (Intel Xeon)."]}}